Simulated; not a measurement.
{"formula": "B6P", "space_group": "R-3m", "property": "the gap and the moments in a hybrid functional", "method": {"name": "a hybrid functional, starting from the crystal as relaxed in r²SCAN", "program": "dft", "settings": {"hybrid": "PBE0"}, "run_in": "PBE0", "as_run": ["The DFT code calculated the crystal as relaxed in r²SCAN, with no atom moved, in PBE0, which has 25% exact exchange at every range, with the rest of exchange and correlation from PBE."], "in_general": "Bands and any moments are made self-consistent in the hybrid from the ground state's magnetic order, with atoms held and without spin–orbit coupling. The less a crystal screens, the more exact exchange it needs. In our tests against 125 nonmagnetic solids' measured gaps, HSE06 was mostly nearer where PBE0 gave under 5 eV, which averaged 0.5 too wide. PBE0 was nearer above. Beyond 6.5 eV both fell short. The DFT code gives the levels and the moments, and our own scripts find the band edges among them."}, "notes": ["The DFT code calculated the crystal as relaxed in r²SCAN, with no atom moved, in PBE0, which has 25% exact exchange at every range, with the rest of exchange and correlation from PBE."], "structure": {"cell": {"a": 5.98, "c": 11.829}, "sites": [["B", "18h", 0.1046, 0.8954, 0.3826], ["B", "18h", 0.1555, 0.8445, 0.5284], ["P", "6c", 0, 0, 0.0949]], "relaxed_in": "r²SCAN", "starting_structure": "a calculated one from the Materials Project"}, "values": {"band_gap_by_PBE0_in_eV": 3.9}, "notes_on_the_results": {"notes": ["Band gap (PBE0): 3.90 eV, indirect, from the zone-boundary point k = (0, 0, 1.5) to the zone-boundary point k = (0.5, 0, 0.5). The least direct gap is 4.20 eV, at the zone-boundary point k = (0.5, 0, 0.5). r²SCAN's own gap is 2.67 eV, and its least direct gap is 2.74 eV. Here k is in the reciprocal axes of the conventional cell."]}, "run_times": {"this_calculation": ["PBE0 single point with band energies (14 atoms, 80 k-points, bands at 4 k-points): 11 s on 16 vCPUs (AMD EPYC)."]}}